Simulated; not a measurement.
{"formula": "La3Zn3Ga2", "space_group": "Cmcm", "property": "electric field gradients and quadrupole couplings", "method": {"name": "r²SCAN", "program": "dft", "known_error": "In our tests on 74 crystals, 83 quadrupole couplings of various elements lay typically 10% from the measured ones, and within 25% four times in five, though small ones can be far off."}, "notes": ["The gradients are for atoms at rest. Vzz is the tensor's principal value of largest size. A coupling is the size of eQVzz/h, for the isotope's tabulated quadrupole moment Q (Stone, IAEA, INDC(NDS)-0833, 2021). A site's number counts its element's sites in the structure's order."], "caution": "Some of these results are doubtful; see the notes after them.", "values": {"sites": {"La1": {"Vzz_1e21_V_per_m2": 8.74, "asymmetry": 0.03, "isotope": "139La", "quadrupole_coupling_size_MHz": 43.5, "highest_NQR_line_MHz": 9.33}, "La2": {"Vzz_1e21_V_per_m2": 6.79, "asymmetry": 0.2, "isotope": "139La", "quadrupole_coupling_size_MHz": 33.8, "highest_NQR_line_MHz": 7.21}, "Zn1": {"Vzz_1e21_V_per_m2": -2.0, "asymmetry": 0.33, "isotope": "67Zn", "quadrupole_coupling_size_MHz": 5.91, "highest_NQR_line_MHz": 1.74}, "Zn2": {"Vzz_1e21_V_per_m2": 1.81, "asymmetry": 0.5, "isotope": "67Zn", "quadrupole_coupling_size_MHz": 5.34, "highest_NQR_line_MHz": 1.53}, "Ga": {"Vzz_1e21_V_per_m2": 1.72, "asymmetry": 0.14, "Vzz_axis": "at 54° to its shortest bond (to Zn)", "isotope": "69Ga", "quadrupole_coupling_size_MHz": 7.12, "highest_NQR_line_MHz": 3.57}}}, "structure": {"cell": {"a": 4.591, "b": 10.87, "c": 15.211}, "sites": [["La", "4c", 0, 0.1091, 0.25], ["La", "8f", 0, 0.3966, 0.1035], ["Zn", "4c", 0, 0.8154, 0.25], ["Zn", "8f", 0, 0.1153, 0.0347], ["Ga", "8f", 0, 0.3036, 0.6009]], "relaxed_in": "r²SCAN", "starting_structure": "a calculated one from the Alexandria database"}, "ground_state": {"method": "r²SCAN", "program": "dft", "energy_above_hull_meV_per_atom": 26, "magnetic_order": "none"}, "notes_on_the_results": {"notes": ["Among the atoms of Ga, Vzz lies along 2 different directions.", "By Löwdin's projections, Ga's p orbital along the axis of Vzz holds 0.94 electrons, and the two across it 0.98 each on average. These counts move charge from anions to cations, so they compare only between sites with like neighbours, and to about 0.03 electron. In our tests an imbalance of under 0.2 electron followed the gradient poorly.", "At La1, La2, Zn1 and Zn2, a coarser mesh of k-points may change the gradient by up to a quarter, or by 0.04 × 10²¹ V/m² where it is small."]}, "run_times": {"this_property": ["r²SCAN single point with electric field gradients, 2 runs (16 atoms): 21 s (288 k-points) and 30 s (480 k-points) on 16 vCPUs (AMD EPYC).", "r²SCAN single point (16 atoms, 288 k-points): 28 s on 16 vCPUs (AMD EPYC).", "Together these used 21 vCPU-minutes."]}}